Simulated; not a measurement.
{"material": "amorphous SiO₂/largely crystalline HfO₂ with an oxide layer of 75% Gd and 25% Ca", "family": "dipole layers between amorphous silica and largely crystalline hafnia", "design": {"dopant": "Gd", "codopant": "Ca", "share": 25}, "added_cations_1e14_per_cm2": {"Ca": 1.81, "Gd": 5.44}, "method": "Learned potentials made this structure. NEP89 quenched the two films, and PET-MAD relaxed them, and then, with every mass set to 25 u, melted the middle of the stack at 5000 K, held it at 3200 K for 4.5 ps, cooled it to 1400 K in 9 ps and then to 100 K, and relaxed it. r²SCAN in VASP at 420 eV (PAW, Γ point, dipole correction) then relaxed it for up to 12 steps, towards 0.12 eV/Å. Atoms tagged 0 stayed where the potentials put them, and those tagged 2 moved as one body. A threshold shift is the vacuum step of a blank, which is the same stack with a layer of HfO₂, less this stack's. The learned potential is poor for open 4f shells, so it melted Y in place of Gd, and only the DFT relaxation tells the two apart. There Gd is trivalent, with its 4f electrons held in the core, so their levels are left out of the gap. Our DFT code has no PAW file of Eu, Gd or Yb with 4f in the core, so VASP calculated these cells. The undoped ones are our DFT code's.", "check_against_measurements": "This method missed its check: for six elements, differences between mean shifts were 0.32 V off, where 0.25 was allowed and predicting no change gives 0.44. That supports a large change's direction, and not its size. The other quantities are unchecked. No measured shift was compared for Ca. Measured with Gd alone, in other stacks: about −0.35 V from a cap of unknown dose, though +0.11 V without the gate's silicon overlayer (Caraveo-Frescas et al., Applied Physics Letters, 2012).", "limits": "There is no silicon channel, gate metal or fixed charge, and the layer was put at the interface by hand. The potentials have no explicit long-range electrostatics. PET-MAD's energies favour large dipoles more than r²SCAN's do, so it probably exaggerates differences between layers. The slab's free faces can set its gap. The melt's height is fixed by an assumed volume for each oxide, which the added thickness mostly repeats.", "note": "This is one small glass. Its step scatters from glass to glass by 0.6 to 1.2 V, depending on the layer, so only the mean of many is a prediction. A state's shares are of its weight inside VASP's PAW spheres, and another division would give other shares.", "zero_of_the_shifts": "The blank only adds HfO₂ to HfO₂, which should shift nothing, yet its vacuum step lies 0.26 ± 0.05 V from that of the stack with no layer, for an unknown cause. So the zero of these shifts is unsure by about that much, and those from the blank were mostly more negative than the measured ones.", "threshold_shift_of_all_cells_V": {"mean": -0.67, "standard_error": 0.079, "cells": 127, "mean_from_the_stack_with_no_layer": -0.409}, "r2SCAN": {"vacuum_step_hafnia_less_silica_eV": -1.31, "slab_gap_eV": 4.208, "highest_filled_state_shares": {"O": 0.92, "Si": 0.01, "Hf": 0.05, "Gd": 0.02, "Ca": 0.0}, "lowest_empty_state_shares": {"O": 0.21, "Si": 0.0, "Hf": 0.6, "Gd": 0.17, "Ca": 0.01}, "threshold_shift_V": -0.614, "largest_force_left_eV_per_angstrom": 0.094, "dopants": {"Ca": {"effective_coordination_number": 5.76, "oxygen_bond_angstrom": 2.417, "share_of_its_oxygens_on_Si": 0.54, "share_of_its_oxygens_on_Hf": 0.54}, "Gd": {"effective_coordination_number": 5.55, "oxygen_bond_angstrom": 2.316, "share_of_its_oxygens_on_Si": 0.5, "share_of_its_oxygens_on_Hf": 0.6}}, "Si_O_Si_bridges": 43, "oxygens_on_one_Si": 12, "O_O_bonds": 0}, "structure_from_the_learned_potentials": {"cell_angstrom": [10.5, 10.5, 29.0], "elements": "O O O O O Si O Si O O O O Si O Si O Si O Si O O O O Si O Si Si Si O Si O O O Si O Si Si O Si Si O O Si O O Si O Si O O O O O O O Si Si O O O O Si O O O O O O Si O O Si O O O O Hf O Hf Hf Hf Hf O O O O O O O Hf O O O O O O Hf O Hf Hf O O O O O O Hf O O O O Hf O Hf O O O Hf O Hf O O O O Hf O O O O O Hf Hf Hf O O Hf Hf O O Hf O Hf Hf Hf O O Gd O Gd O O Ca O O O O Ca Gd O Gd Gd Gd O", "tags": "1110100010101001100111111110100100011111110100100011001110100000010000101121112222212122212111212212111121221121212122222211221222121111121121121111111111111111111", "positions_angstrom": [[3.947, 2.068, 9.948], [2.645, 7.573, 9.753], [2.863, 6.294, 12.197], [7.817, 4.798, 7.968], [0.356, 2.775, 12.914], [1.522, 1.25, 6.218], [5.402, 3.393, 7.712], [4.64, 0.647, 6.349], [6.173, 8.315, 11.374], [2.52, 8.545, 5.398], [4.083, 4.558, 9.789], [1.077, 5.396, 6.698], [4.356, 0.636, 9.408], [9.558, 6.74, 7.93], [8.636, 4.002, 6.812], [9.399, 0.866, 8.891], [2.068, 7.308, 11.233], [3.071, 0.876, 6.104], [10.462, 2.067, 8.571], [4.482, 1.005, 15.012], [2.265, 8.789, 11.979], [7.388, 6.67, 9.631], [4.932, 3.471, 12.136], [9.773, 6.106, 11.594], [1.812, 0.864, 11.602], [1.058, 9.937, 11.868], [5.85, 0.094, 14.294], [1.106, 8.886, 6.115], [3.724, 4.249, 14.545], [4.436, 5.568, 5.716], [0.708, 10.421, 5.655], [0.531, 2.726, 9.917], [4.964, 9.688, 5.715], [10.241, 6.297, 6.51], [1.336, 2.779, 5.612], [6.592, 9.903, 11.31], [7.204, 2.234, 15.954], [9.713, 1.254, 11.447], [3.904, 3.364, 10.932], [9.398, 0.141, 10.322], [6.084, 6.016, 12.104], [9.386, 5.231, 10.242], [2.011, 4.146, 6.244], [0.108, 9.561, 10.594], [1.316, 8.785, 7.742], [4.153, 4.334, 8.196], [2.335, 3.343, 11.5], [5.995, 3.208, 6.187], [0.04, 7.7, 5.732], [4.352, 5.691, 7.337], [0.532, 6.947, 11.082], [8.511, 7.075, 11.921], [7.597, 3.036, 6.081], [9.241, 5.176, 5.843], [3.05, 10.166, 9.353], [0.868, 2.234, 11.462], [7.058, 6.923, 11.201], [9.753, 3.099, 7.553], [7.988, 9.915, 10.524], [5.626, 4.54, 5.322], [3.855, 8.33, 7.636], [4.02, 8.399, 6.007], [4.667, 7.1, 5.271], [5.421, 1.825, 5.583], [1.115, 1.322, 7.763], [5.422, 0.071, 10.474], [2.792, 3.655, 7.598], [5.012, 0.698, 7.933], [2.661, 8.774, 8.659], [3.067, 4.83, 5.202], [1.401, 5.822, 15.062], [8.626, 5.834, 8.898], [6.559, 9.572, 15.43], [2.962, 7.048, 17.35], [2.194, 2.086, 23.796], [9.884, 7.774, 15.888], [1.301, 8.161, 16.606], [6.552, 8.807, 18.322], [7.444, 8.483, 23.369], [2.192, 5.897, 22.274], [0.443, 8.484, 23.372], [0.444, 3.233, 23.371], [7.444, 7.01, 21.981], [8.644, 2.826, 15.52], [0.443, 9.735, 21.787], [5.024, 6.574, 14.788], [0.444, 1.762, 21.982], [5.694, 7.338, 23.795], [0.444, 4.485, 21.789], [3.293, 5.958, 15.623], [9.191, 9.777, 23.743], [4.643, 9.591, 13.63], [2.12, 6.604, 20.21], [0.54, 6.586, 18.135], [9.192, 2.086, 23.795], [5.933, 3.272, 16.0], [3.944, 8.483, 23.372], [7.442, 1.761, 21.981], [0.001, 2.234, 16.206], [5.693, 5.897, 22.273], [7.363, 1.308, 17.317], [8.978, 3.331, 19.173], [3.583, 1.748, 17.706], [0.961, 4.106, 19.046], [2.193, 7.337, 23.798], [9.277, 0.969, 20.18], [5.692, 0.648, 22.271], [9.193, 7.336, 23.797], [1.841, 10.12, 16.381], [7.854, 5.485, 14.588], [3.941, 4.483, 21.79], [0.289, 2.327, 19.865], [7.443, 9.734, 21.786], [2.338, 0.35, 18.27], [3.941, 9.733, 21.788], [9.686, 0.468, 15.8], [2.191, 9.778, 23.746], [2.192, 0.648, 22.272], [0.444, 7.011, 21.982], [9.193, 0.648, 22.27], [5.693, 2.087, 23.796], [5.692, 4.529, 23.748], [10.108, 4.514, 16.516], [9.102, 8.62, 19.027], [7.443, 3.233, 23.372], [3.943, 1.761, 21.982], [0.554, 1.601, 18.001], [3.943, 7.01, 21.985], [7.441, 4.484, 21.788], [2.19, 4.528, 23.748], [5.1, 9.162, 19.827], [9.193, 5.897, 22.273], [7.582, 7.324, 19.436], [6.903, 1.404, 14.575], [7.817, 6.011, 18.023], [9.648, 5.888, 15.032], [2.259, 5.527, 18.59], [9.193, 4.526, 23.745], [1.918, 1.032, 20.136], [3.853, 2.714, 16.047], [5.694, 9.779, 23.745], [9.533, 5.043, 18.371], [0.317, 7.867, 19.862], [3.943, 3.232, 23.373], [3.85, 9.472, 18.424], [1.822, 2.382, 15.337], [7.437, 1.788, 19.498], [10.225, 5.459, 13.013], [2.587, 10.298, 14.359], [6.818, 10.456, 12.802], [2.765, 8.124, 15.086], [9.053, 0.99, 13.585], [1.209, 9.032, 18.545], [9.34, 6.281, 20.154], [3.39, 4.534, 17.158], [5.704, 7.241, 20.193], [4.904, 8.552, 16.545], [8.314, 9.614, 16.833], [5.76, 0.514, 20.16], [5.959, 4.596, 13.853], [1.775, 4.331, 13.378], [4.563, 7.572, 12.92], [0.505, 10.032, 13.37]]}, "structure_after_r2SCAN": {"cell_angstrom": [10.5, 10.5, 29.0], "elements": "O O O O O Si O Si O O O O Si O Si O Si O Si O O O O Si O Si Si Si O Si O O O Si O Si Si O Si Si O O Si O O Si O Si O O O O O O O Si Si O O O O Si O O O O O O Si O O Si O O O O Hf O Hf Hf Hf Hf O O O O O O O Hf O O O O O O Hf O Hf Hf O O O O O O Hf O O O O Hf O Hf O O O Hf O Hf O O O O Hf O O O O O Hf Hf Hf O O Hf Hf O O Hf O Hf Hf Hf O O Gd O Gd O O Ca O O O O Ca Gd O Gd Gd Gd O", "tags": "1110100010101001100111111110100100011111110100100011001110100000010000101121112222212122212111212212111121221121212122222211221222121111121121121111111111111111111", "positions_angstrom": [[3.859, 2.085, 9.936], [2.626, 7.568, 9.745], [2.793, 6.329, 12.207], [7.817, 4.798, 7.968], [0.263, 2.812, 12.89], [1.522, 1.25, 6.218], [5.402, 3.393, 7.712], [4.64, 0.647, 6.349], [6.144, 8.403, 11.307], [2.52, 8.545, 5.398], [4.055, 4.568, 9.786], [1.077, 5.396, 6.698], [4.336, 0.672, 9.4], [9.558, 6.74, 7.93], [8.636, 4.002, 6.812], [9.365, 0.891, 8.841], [2.013, 7.322, 11.211], [3.071, 0.876, 6.104], [10.462, 2.067, 8.571], [4.427, 1.182, 14.992], [2.215, 8.815, 11.935], [7.383, 6.709, 9.583], [4.886, 3.468, 12.128], [9.711, 6.166, 11.583], [1.77, 0.872, 11.686], [0.981, 9.932, 11.83], [5.796, 0.291, 14.197], [1.106, 8.886, 6.115], [3.685, 4.439, 14.507], [4.436, 5.568, 5.716], [0.708, 10.421, 5.655], [0.541, 2.726, 9.908], [4.964, 9.688, 5.715], [10.241, 6.297, 6.51], [1.336, 2.779, 5.612], [6.595, 9.977, 11.27], [7.147, 2.419, 15.824], [9.714, 1.259, 11.385], [3.852, 3.379, 10.928], [9.383, 0.151, 10.257], [5.997, 6.102, 12.006], [9.347, 5.239, 10.263], [2.011, 4.146, 6.244], [0.115, 9.593, 10.491], [1.316, 8.785, 7.742], [4.153, 4.334, 8.196], [2.289, 3.355, 11.525], [5.995, 3.208, 6.187], [0.04, 7.7, 5.732], [4.352, 5.691, 7.337], [0.469, 7.003, 11.058], [8.451, 7.144, 11.878], [7.597, 3.036, 6.081], [9.241, 5.176, 5.843], [3.065, 10.154, 9.372], [0.837, 2.253, 11.464], [7.003, 6.996, 11.134], [9.753, 3.099, 7.553], [7.981, 9.926, 10.467], [5.626, 4.54, 5.322], [3.855, 8.33, 7.636], [4.02, 8.399, 6.007], [4.667, 7.1, 5.271], [5.421, 1.825, 5.583], [1.115, 1.322, 7.763], [5.444, 0.194, 10.458], [2.792, 3.655, 7.598], [5.012, 0.698, 7.933], [2.661, 8.774, 8.659], [3.067, 4.83, 5.202], [1.346, 6.102, 15.06], [8.626, 5.834, 8.898], [6.493, 9.783, 15.34], [2.91, 7.267, 17.25], [2.096, 2.382, 23.648], [9.824, 7.995, 15.808], [1.267, 8.338, 16.448], [6.464, 9.043, 18.254], [7.345, 8.779, 23.222], [2.094, 6.193, 22.126], [0.345, 8.78, 23.224], [0.345, 3.529, 23.224], [7.345, 7.306, 21.834], [8.575, 3.012, 15.346], [0.344, 10.031, 21.639], [4.995, 6.744, 14.709], [0.346, 2.058, 21.834], [5.596, 7.634, 23.648], [0.346, 4.781, 21.641], [3.267, 6.167, 15.543], [9.093, 10.073, 23.595], [4.59, 9.861, 13.453], [2.02, 6.839, 20.078], [0.485, 6.789, 18.0], [9.094, 2.382, 23.647], [5.872, 3.441, 15.965], [3.846, 8.779, 23.225], [7.344, 2.057, 21.833], [-0.075, 2.458, 16.07], [5.594, 6.193, 22.126], [7.349, 1.493, 17.17], [8.923, 3.589, 19.065], [3.475, 1.951, 17.625], [0.902, 4.333, 18.932], [2.094, 7.633, 23.65], [9.176, 1.23, 20.045], [5.594, 0.944, 22.123], [9.095, 7.632, 23.649], [1.848, 10.29, 16.252], [7.79, 5.75, 14.546], [3.843, 4.779, 21.642], [0.201, 2.558, 19.717], [7.344, 10.03, 21.638], [2.223, 0.548, 18.15], [3.843, 10.029, 21.64], [9.67, 0.679, 15.689], [2.092, 10.074, 23.598], [2.094, 0.944, 22.124], [0.345, 7.307, 21.835], [9.095, 0.944, 22.122], [5.595, 2.383, 23.648], [5.594, 4.825, 23.6], [10.018, 4.697, 16.411], [9.015, 8.825, 18.911], [7.345, 3.529, 23.224], [3.845, 2.057, 21.835], [0.473, 1.828, 17.858], [3.844, 7.306, 21.838], [7.342, 4.78, 21.641], [2.092, 4.824, 23.601], [5.029, 9.401, 19.74], [9.095, 6.194, 22.125], [7.49, 7.534, 19.314], [6.803, 1.638, 14.42], [7.783, 6.254, 17.886], [9.576, 6.11, 14.973], [2.202, 5.742, 18.478], [9.094, 4.822, 23.597], [1.819, 1.271, 20.002], [3.801, 2.913, 15.992], [5.595, 10.075, 23.597], [9.481, 5.277, 18.262], [0.238, 8.076, 19.702], [3.845, 3.529, 23.225], [3.75, 9.71, 18.381], [1.769, 2.634, 15.23], [7.32, 2.064, 19.347], [10.154, 5.54, 13.013], [2.529, 10.545, 14.198], [6.853, 10.543, 12.75], [2.794, 8.318, 14.952], [8.987, 1.093, 13.501], [1.104, 9.238, 18.374], [9.257, 6.517, 20.02], [3.344, 4.743, 17.079], [5.613, 7.44, 20.059], [4.788, 8.848, 16.476], [8.302, 9.767, 16.736], [5.656, 0.763, 20.037], [5.922, 4.736, 13.784], [1.698, 4.416, 13.398], [4.476, 7.756, 12.864], [0.361, 9.982, 13.303]]}, "run_times": ["melt and quench of 2 cells with the learned potential PET-MAD, 64 runs (163 atoms): 2,271 to 5,568 s each on 4 vCPUs (AMD EPYC, Intel Xeon).", "r²SCAN relaxation in VASP, 127 runs (163 atoms): 936 to 10,244 s each on 16 vCPUs (AMD EPYC, Intel Xeon).", "HSE06 single point in VASP, 4 runs (163 atoms): 1,462 to 2,427 s each on 16 vCPUs (AMD EPYC, Intel Xeon)."]}